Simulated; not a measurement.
{"formula": "NaCdBi", "space_group": "P6_3mc", "property": "band gap", "method": {"name": "HSE06, without phonons or spin–orbit coupling, but for the values that name the coupling", "program": "dft", "known_error": "In our tests HSE06 closed several narrow gaps, of up to 0.3 eV, and an optical one of 0.75 eV. A zero can also be false where the real crystal has a lower symmetry."}, "caution": "The crystal's structure or ground state is in some doubt; see the notes after the results.", "structure": {"cell": {"a": 4.922, "c": 7.859}, "sites": [["Na", "2a", 0, 0, 0], ["Cd", "2b", "1/3", "2/3", 0.1852], ["Bi", "2b", "1/3", "2/3", 0.7959]], "relaxed_in": "r²SCAN+rVV10", "starting_structure": "a calculated one from the Open Quantum Materials Database"}, "values": {"band_gap_eV": 0.0, "band_gap_with_spin_orbit_eV": 0.0}, "ground_state": {"method": "r²SCAN+rVV10", "program": "dft", "energy_above_hull_meV_per_atom": 0, "band_gap_eV": 0.0, "band_gap_with_spin_orbit_eV": 0.0, "magnetic_order": "none"}, "notes_on_the_results": {"notes": ["The bands touch, cross or nearly do, so any gap is under 0.05 eV.", "The band edges aren't followed once the gap has closed, so how far the bands overlap or have crossed is unknown.", "When HSE06 is made self-consistent with spin–orbit coupling, any gap is still under 0.05 eV.", "The remaining notes are on the crystal's structure and ground state.", "An estimate puts this formula's other structure higher. It rests on a stored DFT result in the DFT code's r²SCAN, shifted by a fit to the scale of the DFT code's r²SCAN+rVV10. Only the shift depends on a structure that a learned potential relaxed.", "The ground state's bands, in r²SCAN+rVV10, touch or overlap only slightly, and that functional can close a real gap."]}, "run_times": {"this_property": ["HSE06 single point with band energies (6 atoms, 144 k-points, bands at 1 k-point): 35 s on 16 vCPUs (Intel Xeon).", "HSE06+SOC single point with band energies (6 atoms, 144 k-points, bands at 2 k-points): 7.0 min on 16 vCPUs (Intel Xeon).", "Together these used 2.0 vCPU-hours."]}}